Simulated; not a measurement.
{"formula": "YbCdSn", "space_group": "P-62m", "property": "Seebeck coefficient against doping and temperature", "of": {"carriers": "holes"}, "method": {"name": "Boltzmann equation at a constant relaxation time, on r²SCAN's bands with spin–orbit coupling", "program": "The DFT code and BoltzTraP2 26.3.1", "known_error": "In our tests on six undoped semimetals at 300 K, it had the wrong sign in four, and missed the measured coefficients by 9 to 177 μV/K. In later tests with the DFT code on ScAs and WSi₂, whose bands overlap by over 1 eV, it had the right signs, and missed their small coefficients by up to 7 μV/K. Our only test on a doped crystal whose bands overlap by over 0.1 eV in r²SCAN was Cu₃SbSe₄, which is really a semiconductor, and there it missed measured coefficients by up to 340 μV/K."}, "notes": ["BoltzTraP2 interpolated the bands from 552 k-points that symmetry leaves distinct, and misses further points near the edges by about 2 meV.", "Each mass is that of one parabolic band with as many holes and the same conductivity or Seebeck coefficient. Those are of the holes alone, and count the undoped crystal's own among them.", "The values without an axis are for grains of all orientations side by side.", "While one sign of carrier conducts, the coefficient depends on how the relaxation time changes with energy, and not on its length. The second set of values has scattering in proportion to the density of states, which in doped crystals missed measurements by more, nearly always falling short, and sometimes had the wrong sign. Among undoped semimetals it had the measured sign in CoSi, NbP, NbAs, TaAs and ScAs, but on r²SCAN's bands not in Fe₂VAl.", "Doping only moves the Fermi level in the static crystal's bands, which is crude at 10²¹ per cm³. Phonon drag and polarons are left out, and whether the crystal can be so doped or so heated isn't calculated.", "The remaining notes are on the crystal's structure and ground state.", "r²SCAN binds trivalent Yb too weakly, by about 0.6 eV for each Yb atom beyond its usual error, and divalent YbCl₂ by 0.4, in our tests against measurement. It also puts Yb's filled 4f levels too high, which narrows the gap of a compound of divalent Yb or closes it."], "caution": "Some of these results are doubtful; see the notes after them.", "structure": {"cell": {"a": 7.598, "c": 4.629}, "sites": [["Yb", "3f", 0.4238, 0, 0], ["Cd", "3g", 0.7497, 0, 0.5], ["Sn", "1a", 0, 0, 0], ["Sn", "2d", "1/3", "2/3", 0.5]], "relaxed_in": "r²SCAN", "starting_structure": "a calculated one from the Materials Project"}, "values": {"net_doping_per_cm3": [1e+18, 1e+19, 1e+20, 1e+21], "seebeck_coefficient_microvolt_per_K": {"300 K": [-144, -143, -142, -67], "600 K": [-127, -127, -129, -144], "900 K": [-100, -101, -102, -112]}, "seebeck_coefficient_with_scattering_by_density_of_states_microvolt_per_K": {"300 K": [-79, -79, -80, -96], "600 K": [-115, -115, -116, -127], "900 K": [-94, -94, -95, -105]}, "seebeck_coefficient_by_axis_microvolt_per_K": {"a": {"300 K": [-155, -154, -153, -89], "600 K": [-128, -128, -130, -148], "900 K": [-100, -101, -102, -112]}, "c": {"300 K": [-130, -129, -127, -43], "600 K": [-125, -125, -127, -140], "900 K": [-100, -101, -102, -111]}}, "conductivity_over_relaxation_time_1e18_per_ohm_m_s": {"300 K": [19, 19, 17, 9.8], "600 K": [60, 60, 58, 46], "900 K": [97, 96, 95, 85]}, "conductivity_over_relaxation_time_by_axis_1e18_per_ohm_m_s": {"a": {"300 K": [16, 16, 14, 7.6], "600 K": [53, 53, 51, 40], "900 K": [85, 85, 84, 75]}, "c": {"300 K": [25, 25, 22, 14], "600 K": [74, 74, 72, 57], "900 K": [120, 120, 120, 110]}}, "undoped_seebeck_coefficient_microvolt_per_K": {"300 K": -144, "600 K": -126, "900 K": -100}, "undoped_seebeck_coefficient_with_scattering_by_density_of_states_microvolt_per_K": {"300 K": -79, "600 K": -115, "900 K": -94}, "undoped_seebeck_coefficient_by_axis_microvolt_per_K": {"a": {"300 K": -155, "600 K": -128, "900 K": -100}, "c": {"300 K": -130, "600 K": -125, "900 K": -100}}, "undoped_conductivity_over_relaxation_time_1e18_per_ohm_m_s": {"300 K": 19, "600 K": 60, "900 K": 97}, "undoped_conductivity_over_relaxation_time_by_axis_1e18_per_ohm_m_s": {"a": {"300 K": 16, "600 K": 53, "900 K": 85}, "c": {"300 K": 26, "600 K": 74, "900 K": 120}}, "undoped_carriers_of_each_sign_per_cm3": {"300 K": 2.3e+20, "600 K": 1.1e+21, "900 K": 2.1e+21}, "fermi_level_below_the_valence_band_top_eV": {"300 K": [0.11, 0.12, 0.12, 0.16], "600 K": [0.06, 0.06, 0.07, 0.09], "900 K": [0.0, 0.0, 0.01, 0.03]}, "conductivity_mass_in_electron_masses": {"300 K": [2.0, 2.0, 2.2, 4.7], "600 K": [14, 14, 14, 17], "900 K": [34, 34, 35, 36]}, "seebeck_mass_in_electron_masses": {"300 K": [1.5, 1.5, 1.6, 2.4], "600 K": [4.3, 4.3, 4.4, 4.7], "900 K": [7.4, 7.4, 7.4, 7.6]}, "overlap_of_these_bands_eV": 0.17}, "ground_state": {"method": "r²SCAN", "program": "dft", "energy_above_hull_meV_per_atom": 0, "magnetic_order": "none"}, "notes_on_the_results": {"notes": ["The undoped crystal's own electrons and holes change the coefficient by 10 μV/K or more up to 10²¹ per cm³ at 300 K, up to 10²¹ at 600 K and up to 10²¹ at 900 K, and the second set's often at heavier doping and lower temperature too. Those values, of which some even have their sign reversed, hang on the overlap, and on giving electrons and holes the same relaxation time. r²SCAN can close a real gap.", "The bands have an overlap of 0.17 eV, against an overlap of 0.19 eV without spin–orbit coupling. A narrow gap or an overlap can change much with the method, and these results with it. r²SCAN puts empty f bands too low and filled ones too high, so these results would be unreliable if the narrow f bands of Yb lay near a band edge, which this calculation doesn't tell.", "Within 0.3 eV of their top, the valence bands have maxima at Γ (one valley), at Γ (one valley, 0.07 eV lower) and at Γ (one valley, shared by 2 bands, 0.29 eV lower).", "If the real crystal has a gap, even HSE06 may leave it too narrow or closed, since the structure was relaxed without one, which can move the bonds that set it.", "The undoped values hang on the overlap, and the coefficient above all on the assumption that electrons and holes have the same relaxation time.", "No doping that was calculated gives the coefficient the carriers' own sign, so they have no power factor.", "The remaining notes are on the crystal's structure and ground state.", "The ground state's bands, in r²SCAN, touch or overlap only slightly, and that functional can close a real gap.", "Spin–orbit coupling takes the ground state's density of states at the Fermi level from 0.17 to 0.51 per eV per atom. So large a change may come from a sharp peak, and is then unreliable."]}, "run_times": {"this_property": ["r²SCAN+SOC single point with band energies, 5 runs (9 atoms, 324 k-points): from 28 s (bands at 25 k-points) to 3.1 min (bands at 187 k-points) on 16 vCPUs, summing to 8.7 min.", "BoltzTraP2, band interpolation and Boltzmann transport (9 atoms, 42 bands, 552 irreducible k-points): 44 s on 4 vCPUs (AMD EPYC).", "BoltzTraP2, band interpolation and search for valleys (9 atoms, 42 bands, 552 irreducible k-points): 39 s on 4 vCPUs (AMD EPYC).", "Together these used 2.4 vCPU-hours."]}}